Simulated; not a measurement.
{"formula": "Na3Sc2InSe6", "space_group": "C2/m", "property": "relaxed structure and formation energy", "method": {"name": "r²SCAN", "program": "dft", "known_error": "On compounds other than oxides and halides in our tests, it missed measured formation enthalpies by 0.06 eV per atom and volumes by 1.6% on average. Its competing phases and elements may have used any of our builds. Put on one zero, their energies agreed within 0.13 meV per atom in nine of ten, but about one magnetic run in fifty ended in another state."}, "notes": ["A learned potential took the relaxation's first steps, and DFT finished it. No distortion of lower symmetry was looked for, except any that an order of spins or orbitals brings, so the crystal may be unstable against one.", "The hull is built from a list of measured and predicted phases of these elements, in the same method. Most of those were relaxed by a learned potential and then loosely by DFT, which in a few left the potential's cell as it was.", "In our tests the cohesive energies of 22 transition metals missed by 0.4 eV per atom on average, and a compound carries its elements' errors in proportion.", "A label such as Na1 counts that element's sites, in the structure's order.", "Our list of phases has no other structure of this formula, so none was compared.", "The gap in r²SCAN is typically 20 to 30% too narrow, by our tests."], "structure": {"cell": {"a": 6.85, "b": 11.864, "c": 7.276, "beta": 108.28}, "sites": [["Na", "2a", 0, 0, 0], ["Na", "4g", 0, 0.3354, 0], ["Sc", "4h", 0, 0.167, 0.5], ["In", "2d", 0, 0.5, 0.5], ["Se", "4i", 0.2362, 0, 0.7207], ["Se", "8j", 0.2424, 0.3314, 0.7211]], "relaxed_in": "r²SCAN", "before_relaxation": {"source": "a calculated one from the Alexandria database", "space_group": "C2/m", "cell": {"a": 6.89, "b": 11.932, "c": 7.36, "beta": 108.18}, "sites": [["Na", "2a", 0, 0, 0], ["Na", "4g", 0, 0.3359, 0], ["Sc", "4h", 0, 0.1671, 0.5], ["In", "2d", 0, 0.5, 0.5], ["Se", "4i", 0.2343, 0, 0.7197], ["Se", "8j", 0.2428, 0.3307, 0.7201]]}}, "values": {"formation_energy_eV_per_atom": -1.55, "energy_above_hull_meV_per_atom": 16, "cohesive_energy_eV_per_atom": 3.95, "band_gap_eV": 1.51, "gap_is_direct": false, "least_direct_gap_eV": 1.89, "density_g_per_cm3": 4.42, "volume_Å3_per_atom": 23.39, "magnetic_order": "none", "dimensions_of_bonding": 3, "is_polar": false, "nearest_neighbours_Å": {"Sc–Se": 2.73, "In–Se": 2.77, "Na–Se": 2.97}, "neighbours": {"Na1": "6 Se (2 at 2.97 and 4 at 3.00 Å) [NaSe₆ octahedron, angles 82 to 98°]", "Na2": "6 Se (4 at 2.98 and 2 at 3.00 Å) [NaSe₆ octahedron, angles 82 to 98°]", "Sc": "6 Se (2 at 2.73 and 4 at 2.74 Å) [ScSe₆ octahedron]", "In": "6 Se at 2.77 Å [InSe₆ octahedron]", "Se1": "2 Sc at 2.74 Å, 1 In at 2.77 Å and 3 Na (1 at 2.97 and 2 at 2.98 Å)", "Se2": "2 Sc at 2.73 and 2.74 Å, 1 In at 2.77 Å and 3 Na (1 at 2.98 and 2 at 3.00 Å)"}, "shortest_distances_of_other_pairs_Å": {"Na–Na": 3.9, "Sc–In": 3.95, "Sc–Sc": 3.95}, "lowest_mixture_of_other_formulas": [{"formula": "NaScSe2", "space_group": "R-3m", "share_of_atoms": 0.667, "formation_energy_eV_per_atom": -1.843, "structure_is_by_analogy": true}, {"formula": "NaInSe2", "space_group": "R-3m", "share_of_atoms": 0.333, "formation_energy_eV_per_atom": -1.011, "structure_is_from": "the Materials Project"}], "energy_above_that_mixture_meV_per_atom": 16}, "notes_on_the_results": {"notes": ["Through its 6 Se, each Na shares edges with 6 Na, 4 Sc and 2 In, and corners with 4 Sc and 2 In. Through its 6 Se, Sc shares edges with 6 Na, 3 Sc and 3 In, and corners with 6 Na. Through its 6 Se, In shares edges with 6 Na and 6 Sc, and corners with 6 Na.", "The formation energy is relative to bcc Na, hcp Sc (ferromagnetic in r²SCAN, unlike the real metal; the moments lower that metal by about 40 meV per Sc atom), tetragonal In and trigonal Se.", "No moments survive from a start with parallel spins.", "The band gap is indirect, from Γ to a point near k = (0.33, 1, −0.35). The least direct gap lies at a point near k = (0.28, 1, −0.26). Here k is in the reciprocal axes of the conventional cell."]}, "run_times": {"relaxation_and_ground_state": ["The learned potential PET-MAD, first guess at the structure, which DFT may not use (12 atoms): 11 s on 4 vCPUs (AMD EPYC).", "r²SCAN single point, 2 runs (12 atoms): 17 s (36 k-points, spin-polarised) and 20 s (160 k-points) on 4 vCPUs (Intel Xeon).", "r²SCAN relaxation (12 atoms, 36 k-points, 4 steps): 32 s on 4 vCPUs (Intel Xeon).", "r²SCAN single point with band energies (12 atoms, 32 k-points, bands at 84 k-points): 14 s on 16 vCPUs (Intel Xeon).", "r²SCAN single point with band energies, 2 runs (12 atoms, 32 k-points): 12 s (bands at 22 k-points) and 23 s (bands at 23 k-points) on 4 vCPUs (Intel Xeon).", "Together these used 11 vCPU-minutes."]}}